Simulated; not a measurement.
{"formula": "Y3Ag4Sn2Si2", "space_group": "Immm", "property": "relaxed structure and formation energy", "method": {"name": "r²SCAN", "program": "dft", "known_error": "On alloys and other crystals with few anions or none in our tests, it missed measured formation enthalpies by 0.05 eV per atom and volumes by 1.5% on average. Its competing phases and elements may have used any of our builds. Put on one zero, their energies agreed within 0.13 meV per atom in nine of ten, but about one magnetic run in fifty ended in another state."}, "notes": ["A learned potential took the relaxation's first steps, and DFT finished it. No distortion of lower symmetry was looked for, except any that an order of spins or orbitals brings, so the crystal may be unstable against one.", "The values with spin–orbit coupling rest on a further run, with no atom moved. All the others leave it out.", "The hull is built from a list of measured and predicted phases of these elements, in the same method. Most of those were relaxed by a learned potential and then loosely by DFT, which in a few left the potential's cell as it was.", "In our tests the cohesive energies of 22 transition metals missed by 0.4 eV per atom on average, and a compound carries its elements' errors in proportion.", "The states at the Fermi level are averaged over about 0.1 eV.", "A label such as Y1 counts that element's sites, in the structure's order.", "The formation energy is relative to hcp Y (ferromagnetic in r²SCAN, unlike the real metal; the moments lower that metal by about 40 meV per Y atom), fcc Ag, grey Sn and diamond Si.", "Our list of phases has no other structure of this formula, so none was compared.", "r²SCAN puts grey tin, the reference for Sn, about 0.1 eV per atom too far below white tin, the metal (against the real difference in Mehl et al., arXiv:2010.07168). So a metal's formation energy can be about 0.1 eV too high for each Sn atom, as our fit to measured intermetallics also finds, with a wide scatter. That changes its energy above the hull only where elemental Sn is a competing phase."], "values": {"formation_energy_eV_per_atom": -0.547, "energy_above_hull_meV_per_atom": 7, "cohesive_energy_eV_per_atom": 4.16, "band_gap_eV": 0.0, "states_at_fermi_level_per_eV_per_atom": 0.23, "unenhanced_sommerfeld_coefficient_mJ_per_K2_per_mol_of_atoms": 0.54, "density_g_per_cm3": 7.04, "volume_Å3_per_atom": 21.26, "magnetic_order": "none", "formation_energy_with_spin_orbit_eV_per_atom": -0.549, "band_gap_with_spin_orbit_eV": 0.0, "states_at_fermi_level_with_spin_orbit_per_eV_per_atom": 0.23, "dimensions_of_bonding": 3, "is_polar": false, "nearest_neighbours_Å": {"Si–Si": 2.42, "Ag–Si": 2.49, "Ag–Sn": 2.79, "Y–Si": 3.11}, "neighbours": {"Y1": "4 Si at 3.22 Å, 2 Sn at 3.25 Å and 8 Ag at 3.50 Å", "Y2": "4 Si at 3.11 Å, 6 Ag (4 at 3.13 and 2 at 3.60 Å), 2 Sn at 3.26 Å and 1 Y at 3.62 Å [2 more Sn at 3.82 Å]", "Ag": "1 Si at 2.49 Å, 3 Sn (2 at 2.79 and 1 at 2.85 Å), 1 Ag at 2.79 Å and 5 Y (2 at 3.13, 2 at 3.50 and 1 at 3.60 Å)", "Sn": "6 Ag (4 at 2.79 and 2 at 2.85 Å) and 3 Y (1 at 3.25 and 2 at 3.26 Å) [2 more Y at 3.82 Å]", "Si": "1 Si at 2.42 Å, 2 Ag at 2.49 Å and 6 Y (4 at 3.11 and 2 at 3.22 Å)"}, "lowest_mixture_of_other_formulas": [{"formula": "YAgSn", "space_group": "P6_3mc", "share_of_atoms": 0.545, "formation_energy_eV_per_atom": -0.666, "structure_is_from": "the Materials Project"}, {"formula": "YAg2Si2", "space_group": "I4/mmm", "share_of_atoms": 0.455, "formation_energy_eV_per_atom": -0.419, "structure_is_by_analogy": true}], "energy_above_that_mixture_meV_per_atom": 7}, "structure": {"cell": {"a": 4.445, "b": 7.075, "c": 14.873}, "sites": [["Y", "2a", 0, 0, 0], ["Y", "4j", 0.5, 0, 0.3783], ["Ag", "8l", 0, 0.3027, 0.3446], ["Sn", "4i", 0, 0, 0.2183], ["Si", "4h", 0, 0.171, 0.5]], "relaxed_in": "r²SCAN", "before_relaxation": {"source": "a calculated one from the Open Quantum Materials Database", "space_group": "Immm", "cell": {"a": 4.45, "b": 7.073, "c": 14.885}, "sites": [["Y", "2a", 0, 0, 0], ["Y", "4j", 0.5, 0, 0.3798], ["Ag", "8l", 0, 0.3013, 0.3441], ["Sn", "4i", 0, 0, 0.2181], ["Si", "4h", 0, 0.1719, 0.5]]}}, "notes_on_the_results": {"notes": ["No lower state came from starting with parallel spins."]}, "run_times": {"relaxation_and_ground_state": ["The learned potential PET-MAD, first guess at the structure, which DFT may not use (11 atoms): 11 s on 4 vCPUs (Intel Xeon).", "r²SCAN single point, 4 runs (11 atoms): from 11 s (135 k-points, light settings) to 20 s (135 k-points, spin-polarised, light settings) on 4 vCPUs (AMD EPYC), summing to 67 s.", "r²SCAN single point (11 atoms, 432 k-points): 10 s on 16 vCPUs (AMD EPYC).", "r²SCAN relaxation, 2 runs (11 atoms): 13 s (200 k-points, 5 steps) and 16 s (432 k-points, 4 steps) on 16 vCPUs (AMD EPYC).", "r²SCAN single point with band energies (11 atoms, 192 k-points, bands at 175 k-points): 15 s on 16 vCPUs (AMD EPYC).", "r²SCAN single point with density of states (11 atoms, 80 k-points, 640-point k-mesh for the density of states): 12 s on 16 vCPUs (AMD EPYC).", "r²SCAN+SOC single point with density of states (11 atoms, 80 k-points, 640-point k-mesh for the density of states): 31 s on 16 vCPUs (AMD EPYC).", "Together these used 31 vCPU-minutes."]}}